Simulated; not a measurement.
{"formula": "BaPtBi3", "space_group": "Pmn2_1", "property": "electric field gradients and quadrupole couplings", "method": {"name": "r²SCAN+rVV10", "program": "dft", "known_error": "These runs use's own PAW data, which differ from the ground state's."}, "notes": ["Spin–orbit coupling is left out, which can move the gradients at and beside Pt and Bi. In our tests it moved some heavy elements' by next to nothing, and Bi's in Bi₂Se₃ by over half.", "We haven't compared a gradient at Pt with measurement, so the known error doesn't cover it."], "caution": "Some of these results are doubtful; see the notes after them.", "structure": {"cell": {"a": 7.081, "b": 6.582, "c": 6.608}, "sites": [["Ba", "2a", 0, 0.1622, 0], ["Pt", "2a", 0, 0.6048, 0.2641], ["Bi", "2a", 0, 0.8867, 0.5615], ["Bi", "4b", 0.2403, 0.3236, 0.4625]], "relaxed_in": "r²SCAN+rVV10", "starting_structure": "a calculated one from the Alexandria database"}, "values": {"sites": {"Ba": {"Vzz_1e21_V_per_m2": 5.87, "asymmetry": 0.72, "isotope": "137Ba", "quadrupole_coupling_size_MHz": 33.5, "highest_NQR_line_MHz": 18.1}, "Pt": {"Vzz_1e21_V_per_m2": -6.92, "asymmetry": 0.25}, "Bi1": {"Vzz_1e21_V_per_m2": 74.9, "asymmetry": 0.05, "Vzz_axis": "at 75° to its shortest bond (to Pt)", "isotope": "209Bi", "quadrupole_coupling_size_MHz": 764, "highest_NQR_line_MHz": 127}, "Bi2": {"Vzz_1e21_V_per_m2": 28.1, "asymmetry": 0.7, "Vzz_axis": "at 74° to its shortest bond (to Pt)", "isotope": "209Bi", "quadrupole_coupling_size_MHz": 287, "highest_NQR_line_MHz": 45.9}}}, "ground_state": {"method": "r²SCAN+rVV10", "program": "dft", "energy_above_hull_meV_per_atom": 76, "magnetic_order": "none"}, "notes_on_the_results": {"notes": ["The gradients are for atoms at rest. Vzz is the tensor's principal value of largest size. A coupling is the size of eQVzz/h, for the isotope's tabulated quadrupole moment Q (Stone, IAEA, INDC(NDS)-0833, 2021, and for Bi arXiv:2503.19488). A site's number counts its element's sites in the structure's order.", "By Löwdin's projections in the DFT code, Bi1's p orbital along the axis of Vzz holds 0.91 electrons, and the two across it 1.19 each on average; Bi2's p orbital along the axis of Vzz holds 0.99 electrons, and the two across it 1.11 each on average. These counts move charge from anions to cations, so they compare only between sites with like neighbours, and to about 0.03 electron. In our tests such counts followed large changes of a gradient, but not always those of about 10%.", "The gradient at Pt is what is left of large parts that cancel.", "At Ba and Pt, a coarser mesh of k-points may change the gradient by up to a quarter, or by 0.04 × 10²¹ V/m² where it is small."]}, "run_times": {"this_property": ["r²SCAN+rVV10 single point with electric field gradients (10 atoms, 1,296 k-points): 4.8 min on 4 vCPUs (Intel Xeon).", "r²SCAN+rVV10 single point with electric field gradients on a coarser k-mesh as a check (10 atoms, 588 k-points): 91 s on 4 vCPUs (Intel Xeon).", "r²SCAN+rVV10 single point (10 atoms, 300 k-points): 25 s on 16 vCPUs (AMD EPYC).", "Together these used 32 vCPU-minutes."]}}